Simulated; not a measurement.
{"formula": "La10Ga3Te3", "space_group": "P-62m", "property": "relaxed structure and formation energy", "method": {"name": "r²SCAN", "program": "dft", "known_error": "On alloys and other crystals with few anions or none in our tests, it missed measured formation enthalpies by 0.05 eV per atom and volumes by 1.5% on average. Its competing phases and elements may have used any of our builds. Put on one zero, their energies agreed within 0.13 meV per atom in nine of ten, but about one magnetic run in fifty ended in another state."}, "notes": ["The values with spin–orbit coupling rest on a further run, with no atom moved and the spins started along c. All the others leave it out.", "The hull is built from a list of measured and predicted phases of these elements, in the same method. Most of those were relaxed by a learned potential and then loosely by DFT, which in a few left the potential's cell as it was.", "The states at the Fermi level are averaged over about 0.1 eV.", "A label such as La1 counts that element's sites, in the structure's order.", "The formation energy is relative to double hcp La, α-Ga and trigonal Te.", "Our list of phases has no other structure of this formula, so none was compared."], "caution": "Some of these results are doubtful; see the notes after them.", "values": {"formation_energy_eV_per_atom": -0.905, "energy_above_hull_meV_per_atom": 78, "cohesive_energy_eV_per_atom": 4.32, "band_gap_eV": 0.0, "states_at_fermi_level_per_eV_per_atom": 0.83, "unenhanced_sommerfeld_coefficient_mJ_per_K2_per_mol_of_atoms": 1.97, "density_g_per_cm3": 6.4, "volume_Å3_per_atom": 32.1, "magnetic_order": "ferromagnetic", "kind_of_order_is_decided_in_this_method": false, "net_moment_μB_per_formula_unit": 3.39, "formation_energy_with_spin_orbit_eV_per_atom": -0.903, "band_gap_with_spin_orbit_eV": 0.0, "states_at_fermi_level_with_spin_orbit_per_eV_per_atom": 0.86, "dimensions_of_bonding": 3, "is_polar": false, "nearest_neighbours_Å": {"La–Ga": 3.18, "La–Te": 3.2, "La–La": 3.23}, "neighbours": {"La1": "3 Ga (2 at 3.18 and 1 at 3.46 Å), 2 Te at 3.53 Å and 10 La (4 at 3.94, 4 at 4.10 and 2 at 4.17 Å)", "La2": "3 Te (2 at 3.20 and 1 at 3.41 Å), 2 Ga at 3.51 Å and 10 La (4 at 3.96, 4 at 4.10 and 2 at 4.20 Å)", "La3": "8 La (2 at 3.23 to 3.38 and 6 at 3.94 to 3.96 Å), 3 Ga at 3.37 Å and 3 Te at 3.40 Å", "Ga": "9 La at 3.18 to 3.51 Å", "Te": "9 La at 3.20 to 3.53 Å"}, "lowest_mixture_of_other_formulas": [{"formula": "La3Ga", "space_group": "P2_1/c", "share_of_atoms": 0.45, "formation_energy_eV_per_atom": -0.38, "structure_is_from": "our own calculations"}, {"formula": "La6GaTe5", "space_group": "C2/m", "share_of_atoms": 0.45, "formation_energy_eV_per_atom": -1.681, "structure_is_from": "Alexandria"}, {"formula": "La5Ga3", "space_group": "P4/ncc", "share_of_atoms": 0.1, "formation_energy_eV_per_atom": -0.557, "structure_is_from": "the Materials Project"}], "energy_above_that_mixture_meV_per_atom": 78}, "structure": {"cell": {"a": 9.467, "c": 6.618}, "sites": [["La", "3f", 0.2544, 0, 0], ["La", "3g", 0.7437, 0, 0.5], ["La", "4h", "1/3", "2/3", 0.2443], ["Ga", "3f", 0.6195, 0, 0], ["Te", "3g", 0.3834, 0, 0.5]], "relaxed_in": "r²SCAN", "before_relaxation": {"source": "a calculated one from the Alexandria database", "space_group": "P-62m", "cell": {"a": 9.402, "c": 6.651}, "sites": [["La", "3f", 0.2523, 0, 0], ["La", "3g", 0.7478, 0, 0.5], ["La", "4h", "1/3", "2/3", 0.2532], ["Ga", "3f", 0.6143, 0, 0], ["Te", "3g", 0.3848, 0, 0.5]]}}, "notes_on_the_results": {"notes": ["DFT reaches this structure both by itself and after a learned potential has taken the relaxation's first steps. No distortion of lower symmetry was looked for, except any that an order of spins or orbitals brings, so the crystal may be unstable against one.", "Through its 2 Te, La1 shares corners with 16 La (La–Te–La 69 to 139°). Through its 3 Te, La2 shares edges with 4 La, and corners with 16 La (La–Te–La 75 to 141°). Through its 3 Te, La3 shares a face with 1 La, edges with 3 La, and corners with 15 La (La–Te–La 69 to 142°). That count leaves out Ga.", "The magnetic order is undecided, since the lowest states are too close to rank with confidence. DFT often gives a metal weak moments that the real one lacks, so this one's may not be real."]}, "run_times": {"relaxation_and_ground_state": ["The learned potential PET-MAD, first guess at the structure, which DFT may not use (16 atoms): 14 s on 4 vCPUs (AMD EPYC).", "r²SCAN single point, 6 runs (16 atoms): from 41 s (96 k-points, light settings) to 5.0 min (96 k-points, spin-polarised, light settings) on 4 vCPUs (Intel Xeon), summing to 16 min.", "r²SCAN single point, 6 runs (spin-polarised): from 43 s (32 atoms, 48 k-points, light settings) to 5.5 min (16 atoms, 216 k-points) on 16 vCPUs (Intel Xeon), summing to 16 min.", "r²SCAN relaxation, 3 runs (16 atoms): from 38 s (96 k-points, 6 steps) to 9.8 min (96 k-points, spin-polarised, 12 steps) on 16 vCPUs (Intel Xeon), summing to 13 min.", "r²SCAN single point with band energies (16 atoms, 216 k-points, bands at 68 k-points, spin-polarised): 5.1 min on 16 vCPUs (Intel Xeon).", "r²SCAN single point with density of states (16 atoms, 45 k-points, 360-point k-mesh for the density of states, spin-polarised): 83 s on 16 vCPUs (Intel Xeon).", "r²SCAN+SOC single point with density of states (16 atoms, 45 k-points, 360-point k-mesh for the density of states): 10 min on 16 vCPUs (Intel Xeon).", "Together these used 13 vCPU-hours."]}}